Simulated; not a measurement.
{"formula": "Y6As2PS3", "space_group": "C2/m", "property": "relaxed structure and formation energy", "method": {"name": "r²SCAN", "program": "dft", "known_error": "On compounds other than oxides and halides in our tests, it missed measured formation enthalpies by 0.06 eV per atom and volumes by 1.6% on average. Its competing phases and elements may have used any of our builds. Put on one zero, their energies agreed within 0.13 meV per atom in nine of ten, but about one magnetic run in fifty ended in another state."}, "notes": ["A learned potential took the relaxation's first steps, and DFT finished it. No distortion of lower symmetry was looked for, except any that an order of spins or orbitals brings, so the crystal may be unstable against one.", "The hull is built from a list of measured and predicted phases of these elements, in the same method. Most of those were relaxed by a learned potential and then loosely by DFT, which in a few left the potential's cell as it was.", "In our tests the cohesive energies of 22 transition metals missed by 0.4 eV per atom on average, and a compound carries its elements' errors in proportion.", "The states at the Fermi level are averaged over about 0.1 eV.", "A label such as Y1 counts that element's sites, in the structure's order.", "The formation energy is relative to hcp Y (ferromagnetic in r²SCAN, unlike the real metal; the moments lower that metal by about 40 meV per Y atom), black As (not its usual form), black P (measured enthalpies usually start from red P or else from white P, which lies higher) and orthorhombic S₈.", "Our list of phases has no other structure of this formula, so none was compared."], "values": {"formation_energy_eV_per_atom": -2.095, "energy_above_hull_meV_per_atom": 7, "cohesive_energy_eV_per_atom": 5.65, "band_gap_eV": 0.0, "states_at_fermi_level_per_eV_per_atom": 0.32, "unenhanced_sommerfeld_coefficient_mJ_per_K2_per_mol_of_atoms": 0.74, "density_g_per_cm3": 4.95, "volume_Å3_per_atom": 22.66, "magnetic_order": "none", "dimensions_of_bonding": 3, "is_polar": false, "nearest_neighbours_Å": {"Y–P": 2.78, "Y–S": 2.82, "Y–As": 2.83}, "neighbours": {"Y1": "1 P at 2.78 Å, 3 S (2 at 2.82 and 1 at 2.87 Å) and 2 As at 2.84 Å [YPS₃As₂ octahedron]", "Y2": "3 S at 2.82 Å and 3 As (2 at 2.83 and 1 at 2.84 Å) [YS₃As₃ octahedron]", "Y3": "2 P at 2.78 Å, 3 S (1 at 2.83 and 2 at 2.88 Å) and 1 As at 2.84 Å [YP₂S₃As octahedron]", "As": "6 Y (2 at 2.83 and 4 at 2.84 Å)", "P": "6 Y at 2.78 Å", "S1 and S2": "6 Y at 2.82 to 2.88 Å"}, "shortest_distances_of_other_pairs_Å": {"Y–Y": 3.87}, "lowest_mixture_of_other_formulas": [{"formula": "Y3As2S", "space_group": "Immm", "share_of_atoms": 0.5, "formation_energy_eV_per_atom": -2.009, "structure_is_from": "Alexandria"}, {"formula": "Y3PS2", "space_group": "Immm", "share_of_atoms": 0.5, "formation_energy_eV_per_atom": -2.194, "structure_is_from": "Alexandria"}], "energy_above_that_mixture_meV_per_atom": 7}, "structure": {"cell": {"a": 17.434, "b": 4.005, "c": 7.994, "beta": 103.05}, "sites": [["Y", "4i", 0.1636, 0, 0.0807], ["Y", "4i", 0.1662, 0, 0.5837], ["Y", "4i", 0.4996, 0, 0.2417], ["As", "4i", 0.3334, 0, 0.6667], ["P", "2a", 0, 0, 0], ["S", "2c", 0, 0, 0.5], ["S", "4i", 0.3327, 0, 0.1666]], "relaxed_in": "r²SCAN", "before_relaxation": {"source": "a calculated one from the Alexandria database", "space_group": "C2/m", "cell": {"a": 17.479, "b": 4.014, "c": 8.006, "beta": 103.09}, "sites": [["Y", "4i", 0.1635, 0, 0.0801], ["Y", "4i", 0.1656, 0, 0.5842], ["Y", "4i", 0.4994, 0, 0.2416], ["As", "4i", 0.3333, 0, 0.6665], ["P", "2a", 0, 0, 0], ["S", "2c", 0, 0, 0.5], ["S", "4i", 0.3326, 0, 0.1663]]}}, "notes_on_the_results": {"notes": ["Through its 2 As, 1 P and 3 S, Y1 shares edges with 12 Y, and corners with 6 Y (Y–P/S/As–Y 178 to 180°). Through its 3 As and 3 S, Y2 shares edges with 12 Y, and corners with 6 Y (Y–S/As–Y 178 to 180°). Through its 1 As, 2 P and 3 S, Y3 shares edges with 12 Y, and corners with 6 Y (Y–P/As/S–Y 178 to 180°).", "No lower state came from starting with parallel spins."]}, "run_times": {"relaxation_and_ground_state": ["The learned potential PET-MAD, first guess at the structure, which DFT may not use (12 atoms): 13 s on 4 vCPUs (AMD EPYC).", "r²SCAN single point, 2 runs (12 atoms): 12 s (135 k-points, light settings) and 15 s (36 k-points, spin-polarised) on 4 vCPUs (AMD EPYC).", "r²SCAN single point, 3 runs (12 atoms): from 8 s (135 k-points, spin-polarised, light settings) to 14 s (384 k-points) on 16 vCPUs (AMD EPYC), summing to 32 s.", "r²SCAN relaxation (12 atoms, 162 k-points, 4 steps): 14 s on 16 vCPUs (AMD EPYC).", "r²SCAN single point with band energies (12 atoms, 200 k-points, bands at 282 k-points): 16 s on 16 vCPUs (AMD EPYC).", "Together these used 19 vCPU-minutes."]}}